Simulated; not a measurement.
{"formula": "NiSe2", "space_group": "Pnnm", "property": "band gap and magnetic moments under pressure", "method": {"name": "r²SCAN, from cells of slightly less and more volume with the shape and atoms relaxed, at 0 K", "program": "dft", "known_error": "In our tests of r²SCAN on nine mostly stiff crystals without moments, the gap's dE/d ln V was on average 1.0 eV from the measured one and its dE/dP 7 meV per GPa, though a soft crystal's error per GPa can be many times that, and those tests say nothing of a magnet's slopes."}, "notes": ["The remaining notes are on the crystal's structure and ground state.", "r²SCAN's large moments can open a gap in a chalcogenide or pnictide of Fe, Co or Ni that is really a metal, as FeSe is, though a real gap may also be over twice as wide.", "r²SCAN can choose the wrong magnetic order, or give one to a crystal that really has none."], "caution": "The crystal's structure or ground state is in some doubt; see the notes after the results.", "structure": {"cell": {"a": 4.946, "b": 6.053, "c": 3.74}, "sites": [["Ni", "2a", 0, 0, 0], ["Se", "4g", 0.1948, 0.3817, 0]], "relaxed_in": "r²SCAN", "starting_structure": "a calculated one from the Materials Project"}, "values": {"gap_slope_with_pressure_meV_per_GPa": -33.1, "gap_slope_with_log_volume_eV": 2.56, "least_direct_gap_slope_with_log_volume_eV": 1.42, "log_moment_slope_with_log_volume": 0.85, "hydrostatic_bulk_modulus_GPa": 77.5}, "ground_state": {"method": "r²SCAN", "program": "dft", "energy_above_hull_meV_per_atom": 0, "band_gap_eV": 0.35, "magnetic_order": "antiferromagnetic"}, "notes_on_the_results": {"notes": ["With 1% less and more volume (steps of 0.01 in ln V), and the shape and atoms relaxed, in the same magnetic order, the pressure changes by +0.79 and −0.76 GPa, which is a bulk modulus of 77.5 GPa. Each 1% of volume changes a by 0.26%, b by 0.32% and c by 0.42%.", "The r²SCAN gap changes by −26 meV when squeezed and by +25 meV when stretched, so dE/d ln V is 2.56 eV and dE/dP is −33.1 meV per GPa.", "The least direct gap changes by −14 meV when squeezed and by +15 meV when stretched, so its dE/d ln V is 1.42 eV and its dE/dP is −18.3 meV per GPa.", "The integral of the spin density's size, which is 0.51 μB per atom, changes by −0.87% when squeezed and by +0.84% when stretched, so d ln m/d ln V is 0.85.", "The remaining notes are on the crystal's structure and ground state.", "A non-collinear magnetic order, of which none was calculated, is likely to be lower.", "In its magnetic order, a distortion strains the crystal by up to 0.4% and shifts atoms by up to 0.03 Å, which is averaged out in the structure that is given."]}, "run_times": {"this_property": ["r²SCAN relaxation in a fixed cell, 7 runs (24 atoms, 96 k-points, spin-polarised): from 44 s (1 step) to 72 s (4 steps) on 16 vCPUs (AMD EPYC), summing to 7.1 min.", "r²SCAN single point with band energies, 3 runs (24 atoms, 96 k-points, bands at 31 k-points, spin-polarised): 37 to 42 s each on 16 vCPUs (AMD EPYC), summing to 1.9 min.", "Together these used 2.4 vCPU-hours."]}}